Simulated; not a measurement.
{"material": "amorphous C₅₀Si₅₀ at 2.487 g/cm³", "family": "covalent amorphous films", "design": {"base": "Si", "second": "C", "second_percent": 50, "third": null, "third_percent": 0, "fourth": null, "fourth_percent": 0, "packing": 96}, "nominal_atomic_percent": {"C": 50.0, "Si": 50.0}, "method": "One cell of this glass, which learned potentials quenched from the melt and DFT then relaxed. One cell's values scatter about the glass's. Springs hindered gas molecules from forming while it was hot, and where there is Si they also hinder any O from bonding to C or H. The density is an input. So fast a quench leaves far more dangling bonds than a real film has, and the composition may really crystallise or unmix. VASP then calculated the cells in r²SCAN+rVV10 at one k-point, without spin. A cell counts as relaxed if no force is over 0.15 eV/Å. A learned potential proposes how the ions follow a strain or a field, and directions in which it slides are pinned. That can leave one cell's modulus a fifth too high. The moduli are Voigt's averages, an upper bound. Neighbours are counted within 0.4 Å of the sum of their covalent radii but not across four-membered rings, and their means are over the atoms other than hydrogen. The mean bond length averages each kind of bond's median, and leaves out bonds to hydrogen. The formation energy is from the elements' crystals and molecules, whose runs had their own cutoff and k-meshes, with no correction. The electrons' responses are plain r²SCAN's. The spectrum is of independent electrons on a finer mesh, with the empty bands raised by HSE06's shift. The index is at 633 nm, from ε∞ in a finite field, with that spectrum's dispersion. A defect's absorption can pull a cell's index below √ε∞.", "check_against_measurements": {"summary": "Against measurements on deposited films, at their measured densities, this method's mean error, and its root-mean-square error in a change, were: Young's modulus 15% high and 31% (9 cases, and 4 with no value); index 31% high and 76% (10 cases, and 7 with no value); dielectric constant κ 4% low and 23% (13 cases, and 1 with no value). Over amorphous materials of all sorts, they were 1% high and 2% for 50 bond lengths, and 1% high and 13% for 53 coordination numbers. The index did no better than predicting no change. No formation energy or thermal conductivity was compared.", "properties": {"Young's modulus": {"bar": "missed, with an error in a change of 31%, against a bar of 22% and 143% for predicting no change", "least_change_taken_as_resolved": "37%"}, "dielectric constant κ": {"bar": "missed, with an error in a change of 23%, against a bar of 15% and 40% for predicting no change", "least_change_taken_as_resolved": "27%"}, "mean bond length": {"bar": "missed, with an error in a change of 2.7% among films, against a bar of 2% and 22% for predicting no change", "least_change_taken_as_resolved": "4%"}, "mean coordination number": {"bar": "missed, with an error in a change of 13% (15% among films), against a bar of 10% and 69% for predicting no change", "least_change_taken_as_resolved": "17%"}}, "failed": {"refractive index": "an error in a change of 76%, against a bar of 3.5% and 18% for predicting no change"}}, "atoms_in_the_cell": {"C": 50, "Si": 50}, "density_g_per_cm3": 2.487, "youngs_modulus_gpa": 216.309, "mean_coordination": 3.86, "mean_bond_length_angstrom": 1.933, "formation_energy_ev_per_atom": 0.295, "pressure_gpa": -10.002, "static_dielectric_constant": 11.346, "refractive_index": 2.896, "bulk_modulus_gpa": 107.426, "shear_modulus_gpa": 92.884, "electronic_dielectric_constant": 7.353, "hse06_gap_between_levels_at_gamma_ev": 1.224, "failures": [], "structure_from_the_learned_potential": {"cubic_cell_side_angstrom": 11.021, "positions_angstrom": {"C": [[1.805, 6.299, 0.831], [5.734, 9.962, 10.396], [8.564, 2.978, 9.879], [4.068, 7.99, 3.865], [1.163, 9.86, 5.078], [8.557, 10.714, 0.399], [3.581, 0.235, 8.752], [4.283, 6.034, 9.761], [4.334, 1.311, 0.358], [2.375, 1.026, 2.13], [3.374, 9.289, 1.364], [4.827, 5.728, 1.689], [8.625, 10.691, 9.812], [6.638, 8.878, 4.995], [5.869, 2.967, 2.63], [10.545, 4.992, 8.516], [0.974, 6.982, 3.801], [1.635, 4.341, 6.104], [4.411, 5.559, 6.679], [10.018, 7.847, 1.142], [6.245, 1.298, 8.614], [1.433, 1.378, 7.049], [2.941, 3.519, 8.421], [2.124, 4.088, 3.1], [7.208, 6.844, 6.751], [7.022, 1.149, 5.411], [6.565, 8.37, 1.999], [4.459, 2.577, 5.905], [4.179, 1.995, 4.688], [0.036, 1.394, 9.793], [9.867, 2.371, 6.851], [7.498, 9.56, 7.389], [10.477, 5.225, 10.061], [9.621, 7.783, 9.005], [0.614, 2.044, 4.222], [5.615, 3.767, 10.5], [6.048, 5.61, 4.566], [7.936, 5.92, 0.444], [7.063, 3.749, 7.475], [1.882, 6.571, 8.469], [4.489, 8.382, 7.544], [1.987, 9.061, 2.081], [10.185, 7.668, 6.334], [1.352, 1.565, 10.073], [10.551, 3.901, 1.391], [10.893, 10.244, 7.737], [9.474, 10.746, 5.131], [2.561, 3.819, 0.245], [5.591, 10.916, 2.716], [8.735, 6.904, 3.744]], "Si": [[9.49, 6.817, 10.595], [8.884, 1.446, 5.562], [2.676, 6.931, 10.244], [2.006, 5.375, 4.48], [5.85, 5.576, 0.006], [9.099, 3.635, 8.034], [3.996, 0.058, 1.744], [2.163, 8.559, 3.926], [4.228, 6.29, 4.864], [0.35, 3.446, 2.879], [3.826, 6.734, 7.984], [9.196, 4.305, 0.118], [10.096, 9.583, 9.307], [10.95, 6.877, 7.981], [5.684, 9.21, 3.542], [5.414, 2.655, 0.927], [6.146, 2.113, 6.825], [5.734, 4.721, 3.028], [10.839, 1.069, 7.923], [9.28, 1.285, 10.451], [8.56, 7.88, 7.456], [5.781, 1.44, 3.804], [1.408, 4.766, 7.984], [0.805, 4.742, 0.273], [4.958, 0.558, 9.812], [6.118, 8.434, 6.781], [6.751, 10.027, 1.031], [6.804, 2.984, 9.243], [0.089, 0.135, 4.108], [3.804, 4.211, 9.89], [7.654, 10.294, 5.63], [7.08, 10.559, 8.895], [10.225, 9.725, 0.642], [10.28, 7.076, 4.558], [3.476, 9.814, 7.763], [8.278, 7.213, 1.968], [6.296, 5.253, 6.577], [4.703, 7.642, 2.028], [2.448, 1.698, 8.533], [0.833, 7.473, 1.876], [0.957, 10.654, 2.009], [3.457, 3.935, 6.688], [2.976, 4.995, 1.624], [0.662, 2.688, 5.974], [1.609, 10.559, 6.744], [3.921, 9.036, 10.609], [7.294, 7.058, 4.848], [2.513, 1.971, 0.478], [2.501, 2.223, 3.616], [10.56, 9.487, 6.079]]}}, "structure_relaxed_by_dft": {"cubic_cell_side_angstrom": 11.021, "positions_angstrom": {"C": [[1.814, 6.304, 0.839], [5.736, 9.951, 10.381], [8.566, 2.972, 9.89], [4.061, 7.993, 3.872], [1.158, 9.852, 5.085], [8.551, 10.735, 0.427], [3.583, 0.234, 8.762], [4.301, 6.051, 9.794], [4.342, 1.3, 0.355], [2.384, 0.998, 2.126], [3.397, 9.237, 1.335], [4.826, 5.722, 1.71], [8.634, 10.692, 9.827], [6.656, 8.902, 4.992], [5.876, 2.958, 2.639], [10.553, 4.976, 8.515], [0.974, 6.974, 3.827], [1.627, 4.356, 6.114], [4.419, 5.542, 6.687], [10.004, 7.853, 1.16], [6.254, 1.288, 8.615], [1.443, 1.367, 7.047], [2.938, 3.521, 8.43], [2.132, 4.086, 3.099], [7.186, 6.866, 6.776], [6.954, 1.099, 5.39], [6.557, 8.342, 1.978], [4.448, 2.555, 5.908], [4.169, 1.983, 4.687], [0.03, 1.395, 9.807], [9.886, 2.371, 6.822], [7.523, 9.583, 7.385], [10.492, 5.218, 10.067], [9.613, 7.775, 9.021], [0.654, 2.038, 4.219], [5.609, 3.758, 10.506], [6.057, 5.613, 4.58], [7.916, 5.907, 0.448], [7.078, 3.736, 7.468], [1.888, 6.565, 8.491], [4.476, 8.377, 7.537], [1.986, 9.05, 2.074], [10.176, 7.664, 6.365], [1.352, 1.552, 10.084], [10.545, 3.945, 1.418], [10.878, 10.25, 7.742], [9.472, 10.708, 5.068], [2.561, 3.814, 0.246], [5.615, 10.902, 2.682], [8.737, 6.9, 3.763]], "Si": [[9.497, 6.822, 10.612], [8.879, 1.679, 5.184], [2.662, 6.928, 10.239], [1.995, 5.376, 4.487], [5.871, 5.569, 0.023], [9.121, 3.602, 8.002], [4.006, 0.026, 1.732], [2.162, 8.58, 3.946], [4.237, 6.319, 4.889], [0.351, 3.39, 2.876], [3.853, 6.717, 8.0], [9.19, 4.3, 0.117], [10.099, 9.588, 9.305], [10.945, 6.873, 7.991], [5.712, 9.218, 3.536], [5.396, 2.658, 0.939], [6.172, 2.066, 6.803], [5.775, 4.72, 3.03], [10.806, 1.096, 7.898], [9.27, 1.292, 10.469], [8.555, 7.897, 7.468], [5.802, 1.413, 3.827], [1.409, 4.755, 7.999], [0.812, 4.757, 0.288], [4.98, 0.566, 9.8], [6.122, 8.475, 6.774], [6.733, 10.03, 1.043], [6.808, 2.984, 9.235], [0.038, 0.121, 4.121], [3.811, 4.215, 9.9], [7.688, 10.367, 5.611], [7.092, 10.557, 8.899], [10.219, 9.733, 0.654], [10.279, 7.067, 4.591], [3.434, 9.787, 7.8], [8.268, 7.214, 1.978], [6.308, 5.244, 6.574], [4.704, 7.627, 2.058], [2.439, 1.696, 8.532], [0.834, 7.472, 1.895], [0.956, 10.647, 2.04], [3.444, 3.921, 6.68], [2.98, 5.001, 1.629], [0.637, 2.674, 5.989], [1.568, 10.547, 6.767], [3.899, 9.086, 10.522], [7.296, 7.099, 4.874], [2.517, 1.958, 0.488], [2.512, 2.22, 3.629], [10.513, 9.506, 6.072]]}}, "run_times": ["melt and quenches on learned NEPs in LAMMPS, and an anneal on PET-MAD-S 1.6, 6 runs (100 atoms): 4,164 to 5,352 s each on 4 vCPUs (AMD EPYC).", "r²SCAN+rVV10 relaxation in VASP, 6 runs (100 atoms): 323 to 909 s each on 16 vCPUs (AMD EPYC, Intel Xeon).", "r²SCAN response to a field in VASP, 3 runs (100 atoms): 794 to 1,413 s each on 16 vCPUs (AMD EPYC, Intel Xeon).", "r²SCAN+rVV10 force constants in VASP, 2 runs (100 atoms): 594 to 780 s each on 16 vCPUs (AMD EPYC).", "r²SCAN+rVV10 elastic constants in VASP, 6 runs (100 atoms): 585 to 999 s each on 16 vCPUs (AMD EPYC, Intel Xeon).", "HSE06 levels in VASP, 4 runs (100 atoms): 76 to 119 s each on 16 vCPUs (AMD EPYC, Intel Xeon).", "r²SCAN optical spectrum in VASP, 4 runs (100 atoms): 270 to 477 s each on 16 vCPUs (AMD EPYC, Intel Xeon).", "r²SCAN+rVV10 force constants in VASP, with no result: 424 s on 16 vCPUs (AMD EPYC).", "r²SCAN response to a field in VASP, with no result: 47 s on 16 vCPUs (Intel Xeon)."]}